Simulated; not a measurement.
{"formula": "AgPdIO6", "space_group": "P-31c", "property": "spin–orbit splittings at the band edges", "method": {"name": "r²SCAN with spin–orbit coupling", "program": "dft", "known_error": "In our tests on 11 semiconductors with no atom heavier than tellurium, r²SCAN's split-off energies were typically 5% under the measured ones (in Carrier and Wei, arXiv:cond-mat/0403409), while its gaps are usually too narrow, and its spin splittings have had only one test against measurement (Sakano et al., arXiv:1205.3005)."}, "notes": ["The bands, and so the gap, were made self-consistent with spin–orbit coupling, with no atom moved.", "The crystal has an inversion, which with time reversal keeps every level twofold, so no band's spins are split.", "Coordinates of k are in the reciprocal axes of the conventional cell.", "The remaining notes are on the crystal's structure and ground state.", "r²SCAN puts Cu's and Ag's filled d levels too high, so such a compound's gap is typically 0.8 to 1.5 eV too narrow, and can close."], "structure": {"cell": {"a": 5.167, "c": 10.122}, "sites": [["Ag", "2b", 0, 0, 0], ["Pd", "2c", "1/3", "2/3", 0.25], ["I", "2d", "2/3", "1/3", 0.25], ["O", "12i", 0.0144, 0.3729, 0.6445]], "relaxed_in": "r²SCAN", "starting_structure": "a calculated one from the Alexandria database"}, "values": {"r²SCAN_gap_without_the_coupling_eV": 1.05, "r²SCAN_gap_with_the_coupling_eV": 1.03, "valence_top_at": "Γ", "conduction_bottom_at": "near k = (0.22, 0.22, 0.47)", "valence_spin_splitting_meV": 0, "valence_spin_splitting_coefficient_α_eV_Å": 0, "conduction_spin_splitting_meV": 0, "conduction_spin_splitting_coefficient_α_eV_Å": 0}, "ground_state": {"method": "r²SCAN", "program": "dft", "energy_above_hull_meV_per_atom": 0, "magnetic_order": "none"}, "notes_on_the_results": {"notes": ["Without the coupling, neither edge is a threefold level that lies clear of the other bands, so no split-off energy is given."]}, "run_times": {"this_property": ["r²SCAN+SOC single point with band energies (18 atoms, 48 k-points, with a search for the band edges over many further k-points): 21 s on 16 vCPUs (Intel Xeon)."]}}